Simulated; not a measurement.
{"formula": "Fe5ZnAl6", "space_group": "Cmmm", "property": "electric field gradients and quadrupole couplings", "method": {"name": "r²SCAN", "program": "dft", "known_error": "In our tests on 74 crystals, none a known magnet or with a U, 83 quadrupole couplings lay typically 10% from the measured ones, but small ones can be far off, and in four salts with nearly degenerate d orbitals Fe's Mössbauer splittings were mostly 1.6 to 3 times too large."}, "notes": ["The gradients are for atoms at rest. Vzz is the tensor's principal value of largest size. A coupling is the size of eQVzz/h, for the isotope's tabulated quadrupole moment Q (Stone, IAEA, INDC(NDS)-0833, 2021). A site's number counts its element's sites in the structure's order.", "The gradients are those of the magnetic state, whose order, uneven filling of the orbitals or slight distortion can give a site a gradient or an asymmetry that the structure's symmetry forbids. Where it makes a site's atoms differ, the largest is given. An NQR line leaves out the hyperfine field of that order, which would split it.", "The remaining notes are on the crystal's structure and ground state.", "r²SCAN puts the magnetic metals Cr, Fe and Co too low in energy beside many of their compounds, so one that has been made can seem unstable, most of all where that element is among its competing phases.", "r²SCAN can give a metal moments that are too large, or that the real one lacks, and can choose the wrong order."], "caution": "Some of these results are doubtful; see the notes after them.", "structure": {"cell": {"a": 3.727, "b": 11.262, "c": 7.398}, "sites": [["Fe", "2a", 0, 0, 0], ["Fe", "4i", 0, 0.3316, 0], ["Fe", "4j", 0, 0.3391, 0.5], ["Zn", "2d", 0, 0, 0.5], ["Al", "4l", 0, 0.5, 0.2405], ["Al", "8n", 0, 0.1687, 0.2517]], "relaxed_in": "r²SCAN", "starting_structure": "a calculated one from the Alexandria database"}, "values": {"sites": {"Fe1": {"Vzz_1e21_V_per_m2": 1.12, "asymmetry": 0.73}, "Fe2": {"Vzz_1e21_V_per_m2": 1.38, "asymmetry": 0.35}, "Fe3": {"Vzz_1e21_V_per_m2": -3.31, "asymmetry": 0.1}, "Zn": {"Vzz_1e21_V_per_m2": 4.12, "asymmetry": 0.13, "isotope": "67Zn", "quadrupole_coupling_size_MHz": 12.1, "highest_NQR_line_MHz": 3.63}, "Al1": {"Vzz_1e21_V_per_m2": 0.87, "asymmetry": 0.75, "Vzz_axis": "along a", "isotope": "27Al", "quadrupole_coupling_size_MHz": 3.1, "highest_NQR_line_MHz": 0.855}, "Al2": {"Vzz_1e21_V_per_m2": 0.82, "asymmetry": 1.0, "isotope": "27Al", "quadrupole_coupling_size_MHz": 2.92, "highest_NQR_line_MHz": 0.773}}}, "ground_state": {"method": "r²SCAN", "program": "dft", "energy_above_hull_meV_per_atom": 43, "magnetic_order": "ferrimagnetic"}, "notes_on_the_results": {"notes": ["By Löwdin's projections, Al1's p orbital along the axis of Vzz holds 0.82 electrons, and the two across it 0.91 each on average; Al2's p orbital along the axis of Vzz holds 0.82 electrons, and the two across it 0.88 each on average. These counts move charge from anions to cations, so they compare only between sites with like neighbours, and to about 0.03 electron. In our tests an imbalance of under 0.2 electron followed the gradient poorly.", "At Fe1, Fe2, Fe3 and Zn, a coarser mesh of k-points may change the gradient by up to a quarter, or by 0.04 × 10²¹ V/m² where it is small.", "Where the asymmetry is near 1, Vzz's sign and axis say little.", "The remaining notes are on the crystal's structure and ground state.", "The crystal's relaxation moved far from the starting structure.", "Against the structure on which the magnetic orders were first compared, the lowest one's relaxation strains the crystal by up to 2.8% and shifts atoms by up to 0.07 Å."]}, "run_times": {"this_property": ["r²SCAN single point with electric field gradients, 2 runs (12 atoms, spin-polarised): 32 s (600 k-points) and 50 s (1,152 k-points) on 16 vCPUs (AMD EPYC).", "r²SCAN single point (12 atoms, 600 k-points, spin-polarised): 38 s on 16 vCPUs (AMD EPYC).", "Together these used 32 vCPU-minutes."]}}